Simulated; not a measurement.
{"formula": "K3BrF6", "space_group": "P2_1/c", "property": "spin–orbit splittings at the band edges", "method": {"name": "r²SCAN with spin–orbit coupling", "program": "dft", "known_error": "In our tests on 11 semiconductors with no atom heavier than tellurium, r²SCAN's split-off energies were typically 5% under the measured ones (in Carrier and Wei, arXiv:cond-mat/0403409), while its gaps are usually too narrow, and its spin splittings have had only one test against measurement (Sakano et al., arXiv:1205.3005)."}, "notes": ["The bands, and so the gap, were made self-consistent with spin–orbit coupling, with no atom moved.", "The crystal has an inversion, which with time reversal keeps every level twofold, so no band's spins are split.", "Coordinates of k are in the reciprocal axes of the conventional cell.", "The remaining notes are on the crystal's structure and ground state.", "The gap of a halide in r²SCAN is typically 25 to 35% too narrow, by our tests."], "values": {"r²SCAN_gap_without_the_coupling_eV": 3.57, "r²SCAN_gap_with_the_coupling_eV": 3.51, "valence_top_at": "zone-boundary point k = (0.5, 0, −1)", "conduction_bottom_at": "zone-boundary point k = (0.5, 0, −1)", "valence_spin_splitting_meV": 0, "valence_spin_splitting_coefficient_α_eV_Å": 0, "conduction_spin_splitting_meV": 0, "conduction_spin_splitting_coefficient_α_eV_Å": 0}, "structure": {"cell": {"a": 4.293, "b": 6.91, "c": 13.807, "beta": 110.6}, "sites": [["K", "2a", 0, 0, 0], ["K", "4e", 0.2763, 0.1562, 0.7392], ["Br", "2d", 0.5, 0, 0.5], ["F", "4e", 0.1444, 0.5087, 0.6934], ["F", "4e", 0.2863, 0.6254, 0.0833], ["F", "4e", 0.4931, 0.7585, 0.4311]], "relaxed_in": "r²SCAN", "starting_structure": "a calculated one from the Alexandria database"}, "ground_state": {"method": "r²SCAN", "program": "dft", "energy_above_hull_meV_per_atom": 46, "magnetic_order": "none"}, "notes_on_the_results": {"notes": ["Without the coupling, neither edge is a threefold level that lies clear of the other bands, so no split-off energy is given."]}, "run_times": {"this_property": ["r²SCAN+SOC single point with band energies (20 atoms, 24 k-points, with a search for the band edges over many further k-points): 24 s on 16 vCPUs (Intel Xeon)."]}}